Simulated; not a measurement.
{"formula": "Cu3VSe2S2", "space_group": "Cmm2", "property": "refractive index and optical absorption", "method": {"name": "r²SCAN by independent particles, moved to HSE06's gap, without excitons, local fields, phonons or spin–orbit coupling", "program": "dft", "known_error": "In our tests on 54 crystals with direct gaps over 1.2 eV, it missed the refractive index measured below the gap by 3% on average, while Abbe numbers were about a quarter too high, and absorption near the edge was often only half the measured."}, "notes": ["The onsets share the error of HSE06's gap. In our tests on nine compounds of Cu with an early transition metal, HSE06 was usually too wide, by 0.3 eV on average, and in two such oxides of Ag it was within 0.25.", "Coordinates of k are in the reciprocal axes of the conventional cell.", "The remaining notes are on the crystal's structure and ground state.", "r²SCAN puts Cu's and Ag's filled d levels too high, so such a compound's gap is typically 0.6 to 1.1 eV too narrow, and can close."], "values": {"refractive_index_at_long_wavelengths": 2.76, "electronic_permittivity": 7.62, "refractive_index_at_589_nm": 3.28, "refractive_index_at_589_nm_by_polarisation": {"along a": 3.34, "along b": 3.24, "along c": 3.26}, "birefringence_at_long_wavelengths": 0.061, "birefringence_at_589_nm": 0.101, "abbe_number": null, "onset_of_direct_absorption_at_1_per_μm_eV": 2.35, "onset_above_band_gap_eV": 0.56, "onset_of_direct_absorption_at_10_per_μm_eV": 2.5, "direct_absorption_at_589_nm_per_μm": 0, "efficiency_of_an_ideal_solar_cell_0.5_μm_thick_by_direct_absorption_percent": 11.5}, "structure": {"cell": {"a": 7.615, "b": 7.886, "c": 5.475}, "sites": [["Cu", "2a", 0, 0, 0], ["Cu", "4c", 0.25, 0.25, 0.4821], ["V", "2a", 0, 0, 0.4928], ["Se", "4d", 0.2524, 0, 0.7372], ["S", "4e", 0, 0.2274, 0.258]], "relaxed_in": "r²SCAN", "starting_structure": "a calculated one from the Materials Project"}, "ground_state": {"method": "r²SCAN", "program": "dft", "energy_above_hull_meV_per_atom": 0, "magnetic_order": "none"}, "notes_on_the_results": {"notes": ["Every transition is moved up by 0.75 eV, which makes the least direct gap 2.16 eV, as in HSE06. The band gap in HSE06 is 1.79 eV, and without phonons nothing is absorbed between the two.", "The transition across r²SCAN's least direct gap, at a point near k = (0, 1, 0.14), is forbidden or nearly so: its Kane energy 2|p|²/m is under 0.01 eV. No transition at that point up to 3.0 eV higher has a mean Kane energy of 1 eV.", "The polarisations' onsets lie close together: their spread, from where one reaches 1 per μm to where all do, is 0.06 eV.", "Up to 9 eV, the mean ε₂, smoothed, has peaks of 9.6 at 2.7 eV, 11 at 3.2 eV, 9.9 at 4.0 eV and 6.8 at 6.3 eV.", "The mean index rises by 1.1778 from 656 to 486 nm, for an Abbe number of 1.9, which doesn't count, since the crystal absorbs at or near those wavelengths.", "Sunlight (AM1.5G) offers 19.9 mA/cm² above the band gap of 1.79 eV, of which a film 500 nm thick on a mirror, with no reflection at its front, absorbs 8.5 by direct transitions. With only the radiative loss of a perfect absorber with that gap, a film's efficiency would be 11.5%. With so indirect a gap a real film also absorbs with a phonon's help, as silicon does, and could be far more efficient."]}, "run_times": {"this_property": ["HSE06 single point with band energies (8 atoms, 108 k-points, bands at 7 k-points): 40 s on 16 vCPUs (AMD EPYC).", "r²SCAN single point with independent-particle optics, 2 runs (8 atoms, 96 k-points): 23 s (1 k-point for the optics, 17 empty bands) and 4.2 min (37 empty bands) on 4 vCPUs (AMD EPYC).", "Together these used 29 vCPU-minutes."]}}